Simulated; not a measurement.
{"material": "amorphous SiO₂/largely crystalline HfO₂ with an oxide layer of 50% Ba and 50% Mg", "family": "dipole layers between amorphous silica and largely crystalline hafnia", "design": {"dopant": "Ba", "codopant": "Mg", "share": 50}, "added_cations_1e14_per_cm2": {"Ba": 3.63, "Mg": 3.63}, "method": "Learned potentials made this structure. NEP89 quenched the two films, and PET-MAD relaxed them, and then, with every mass set to 25 u, melted the middle of the stack at 5000 K, held it at 3200 K for 4.5 ps, cooled it to 1400 K in 9 ps and then to 100 K, and relaxed it. r²SCAN at 500 eV (PAW, Γ point, dipole correction) then relaxed it for up to 12 steps, towards 0.12 eV/Å. Atoms tagged 0 stayed where the potentials put them, and those tagged 2 moved as one body. The undoped stacks' and crystalline oxides' values were calculated beforehand in the DFT code, with the same PAW files. A threshold shift is the vacuum step of a blank, which is the same stack with a layer of HfO₂, less this stack's.", "check_against_measurements": "This method missed its check: for six elements, differences between mean shifts were 0.32 V off, where 0.25 was allowed and predicting no change gives 0.44. That supports a large change's direction, and not its size. The other quantities are unchecked. No measured shift was compared for Ba.", "limits": "There is no silicon channel, gate metal or fixed charge, and the layer was put at the interface by hand. The potentials have no explicit long-range electrostatics. PET-MAD's energies favour large dipoles more than r²SCAN's do, so it probably exaggerates differences between layers. The slab's free faces can set its gap. The melt's height is fixed by an assumed volume for each oxide, which the added thickness mostly repeats.", "note": "This is one small glass. Its step scatters from glass to glass by 0.6 to 1.2 V, depending on the layer, so only the mean of many is a prediction. A state's shares are as the DFT code divides it among the atoms, and another division would give other shares.", "zero_of_the_shifts": "The blank only adds HfO₂ to HfO₂, which should shift nothing, yet its vacuum step lies 0.26 ± 0.05 V from that of the stack with no layer, for an unknown cause. So the zero of these shifts is unsure by about that much, and those from the blank were mostly more negative than the measured ones.", "threshold_shift_of_all_cells_V": {"mean": -0.983, "standard_error": 0.074, "cells": 128, "mean_from_the_stack_with_no_layer": -0.718}, "r2SCAN": {"vacuum_step_hafnia_less_silica_eV": 0.003, "slab_gap_eV": 3.855, "highest_filled_state_shares": {"Si": 0.0, "O": 0.94, "Hf": 0.03, "Mg": 0.01, "Ba": 0.02}, "lowest_empty_state_shares": {"Si": 0.27, "O": 0.69, "Hf": 0.01, "Mg": 0.02, "Ba": 0.01}, "threshold_shift_V": -1.798, "largest_force_left_eV_per_angstrom": 0.098, "dopants": {"Ba": {"effective_coordination_number": 6.47, "oxygen_bond_angstrom": 2.772, "share_of_its_oxygens_on_Si": 0.15, "share_of_its_oxygens_on_Hf": 0.85}, "Mg": {"effective_coordination_number": 3.68, "oxygen_bond_angstrom": 1.975, "share_of_its_oxygens_on_Si": 0.33, "share_of_its_oxygens_on_Hf": 0.67}}, "Si_O_Si_bridges": 46, "oxygens_on_one_Si": 4, "O_O_bonds": 0}, "structure_from_the_learned_potentials": {"cell_angstrom": [10.5, 10.5, 29.0], "elements": "Si O O Si O O Si O O O O O O O O O O O Si Si O Si O O O O Si Si O O Si O O Si Si O Si O Si Si O O O O Si Si O O O O O O O Si Si O O O Si Si Si O O Si O O O Si O O O Si O O O O Hf O O O O Hf O O O O Hf O O O O O O Hf O Hf O O Hf O O O O Hf Hf Hf Hf Hf O Hf Hf Hf Hf O Hf Hf Hf O Hf O O O O Hf O Hf O O O O O O O O O O Hf O O Hf O Hf O O O Mg Mg Mg O O O Ba Ba O O Ba O Ba Mg O", "tags": "0010011010001101100100001001101110110010011110000110110111001001011101011112112111121122221212222122122211212111212211221112211122121222112221121111111111111111", "positions_angstrom": [[9.808, 4.388, 6.146], [6.827, 3.411, 7.94], [9.648, 6.884, 12.126], [0.954, 9.727, 6.594], [6.502, 7.398, 5.598], [4.562, 6.814, 10.268], [2.962, 4.471, 9.243], [2.878, 5.903, 8.502], [8.469, 7.747, 9.935], [0.759, 0.532, 5.608], [5.803, 4.938, 6.15], [9.678, 7.114, 7.602], [3.865, 5.989, 12.96], [9.79, 1.025, 17.224], [9.866, 4.404, 7.761], [2.848, 8.332, 9.153], [9.469, 1.48, 12.106], [4.779, 7.23, 7.435], [6.358, 0.833, 6.582], [8.324, 0.373, 12.673], [8.28, 4.0, 5.752], [10.03, 7.358, 6.039], [0.396, 3.266, 5.654], [7.738, 0.859, 7.481], [6.294, 4.606, 10.313], [0.888, 8.255, 5.913], [6.811, 3.658, 6.344], [9.436, 8.194, 11.179], [2.629, 9.748, 11.333], [4.859, 0.7, 7.298], [0.054, 4.151, 9.182], [2.221, 7.174, 11.45], [5.993, 3.154, 12.406], [3.263, 0.778, 7.732], [5.84, 3.469, 9.227], [3.112, 4.71, 10.84], [3.914, 7.117, 8.778], [10.159, 9.804, 7.616], [5.704, 1.741, 11.592], [6.037, 6.415, 6.793], [4.265, 3.652, 8.759], [0.271, 4.457, 12.824], [5.97, 2.045, 10.021], [1.592, 3.708, 8.941], [3.529, 6.178, 11.442], [0.844, 1.93, 6.459], [7.196, 6.24, 7.952], [6.655, 10.052, 5.601], [10.175, 5.834, 5.472], [1.312, 1.401, 10.978], [10.426, 5.387, 10.221], [2.39, 1.992, 7.022], [0.373, 8.695, 10.537], [2.834, 0.792, 10.852], [7.415, 8.677, 5.995], [8.81, 9.395, 12.118], [9.866, 2.955, 10.004], [3.264, 0.913, 9.326], [9.21, 0.554, 8.128], [8.287, 7.394, 8.37], [10.205, 1.55, 10.656], [6.299, 2.237, 5.737], [8.869, 8.301, 5.351], [1.982, 8.465, 10.524], [10.222, 1.77, 7.658], [8.466, 4.447, 11.742], [6.802, 0.66, 12.101], [6.876, 4.544, 11.853], [7.6, 8.695, 7.637], [9.348, 0.489, 9.748], [2.43, 9.941, 7.262], [9.88, 5.279, 11.786], [7.198, 0.258, 17.629], [6.242, 10.443, 20.048], [6.21, 5.115, 20.063], [6.139, 8.845, 23.638], [7.915, 6.067, 19.429], [2.566, 0.096, 19.985], [2.64, 8.848, 23.64], [2.701, 5.133, 19.943], [9.113, 7.708, 19.575], [10.376, 7.794, 16.79], [0.447, 2.529, 18.944], [4.385, 6.442, 21.635], [4.006, 4.344, 15.215], [1.938, 0.557, 17.419], [4.384, 2.445, 23.212], [9.637, 6.406, 23.597], [0.887, 9.167, 21.827], [2.637, 3.593, 23.649], [6.506, 5.516, 13.05], [6.135, 1.152, 23.583], [4.553, 10.028, 18.034], [2.638, 10.282, 22.106], [0.879, 1.197, 21.627], [6.139, 10.283, 22.11], [4.383, 1.192, 21.626], [10.172, 9.299, 15.445], [9.638, 10.287, 22.113], [9.639, 8.85, 23.644], [9.687, 4.932, 20.006], [4.388, 9.165, 21.821], [7.888, 1.196, 21.63], [4.389, 7.699, 23.216], [4.469, 0.792, 19.546], [0.711, 0.515, 19.136], [0.885, 2.445, 23.217], [0.86, 2.111, 16.493], [6.132, 3.593, 23.639], [2.768, 9.082, 17.463], [7.739, 9.219, 19.086], [1.033, 4.46, 19.062], [7.89, 7.699, 23.217], [4.847, 2.476, 18.733], [6.135, 5.033, 22.116], [2.636, 5.034, 22.122], [4.546, 6.305, 19.37], [0.85, 8.933, 18.464], [0.888, 7.701, 23.222], [9.635, 1.154, 23.587], [1.815, 7.852, 16.134], [8.497, 8.614, 17.265], [3.354, 7.746, 18.82], [9.637, 5.036, 22.123], [7.89, 6.445, 21.634], [8.575, 10.325, 16.044], [9.431, 10.395, 19.912], [6.456, 7.581, 19.088], [7.888, 3.919, 21.829], [7.891, 9.168, 21.824], [5.139, 1.992, 16.032], [2.638, 6.406, 23.593], [7.924, 5.106, 17.719], [2.633, 1.151, 23.577], [0.886, 3.92, 21.835], [6.14, 6.403, 23.587], [5.42, 0.093, 16.298], [3.796, 9.595, 15.68], [4.383, 3.916, 21.824], [7.885, 2.447, 23.216], [9.635, 3.596, 23.649], [4.196, 3.539, 17.001], [2.168, 3.584, 17.28], [0.883, 6.448, 21.639], [9.487, 6.537, 15.557], [9.455, 4.96, 16.62], [10.244, 2.742, 13.789], [4.914, 4.524, 13.627], [10.151, 3.51, 15.644], [1.166, 1.625, 14.618], [4.095, 1.351, 11.759], [1.803, 5.504, 14.824], [7.876, 2.416, 19.155], [8.512, 0.792, 14.202], [6.783, 9.54, 15.282], [6.934, 6.946, 15.524], [4.737, 5.32, 17.705], [1.811, 9.733, 14.126], [0.514, 7.744, 20.018], [0.429, 5.839, 17.771]]}, "structure_after_r2SCAN": {"cell_angstrom": [10.5, 10.5, 29.0], "elements": "Si O O Si O O Si O O O O O O O O O O O Si Si O Si O O O O Si Si O O Si O O Si Si O Si O Si Si O O O O Si Si O O O O O O O Si Si O O O Si Si Si O O Si O O O Si O O O Si O O O O Hf O O O O Hf O O O O Hf O O O O O O Hf O Hf O O Hf O O O O Hf Hf Hf Hf Hf O Hf Hf Hf Hf O Hf Hf Hf O Hf O O O O Hf O Hf O O O O O O O O O O Hf O O Hf O Hf O O O Mg Mg Mg O O O Ba Ba O O Ba O Ba Mg O", "tags": "0010011010001101100100001001101110110010011110000110110111001001011101011112112111121122221212222122122211212111212211221112211122121222112221121111111111111111", "positions_angstrom": [[9.808, 4.388, 6.146], [6.827, 3.411, 7.94], [9.694, 6.807, 12.125], [0.954, 9.727, 6.594], [6.502, 7.398, 5.598], [4.549, 6.801, 10.27], [2.956, 4.466, 9.239], [2.878, 5.903, 8.502], [8.457, 7.666, 9.938], [0.759, 0.532, 5.608], [5.803, 4.938, 6.15], [9.678, 7.114, 7.602], [3.826, 5.93, 12.974], [9.593, 0.553, 17.086], [9.866, 4.404, 7.761], [2.846, 8.327, 9.13], [9.368, 1.404, 12.08], [4.779, 7.23, 7.435], [6.358, 0.833, 6.582], [8.245, 0.24, 12.608], [8.28, 4.0, 5.752], [10.03, 7.358, 6.039], [0.396, 3.266, 5.654], [7.738, 0.859, 7.481], [6.266, 4.552, 10.314], [0.888, 8.255, 5.913], [6.811, 3.658, 6.344], [9.448, 8.095, 11.164], [2.591, 9.725, 11.297], [4.859, 0.7, 7.298], [0.052, 4.114, 9.182], [2.221, 7.165, 11.438], [6.03, 3.021, 12.349], [3.263, 0.778, 7.732], [5.829, 3.434, 9.222], [3.101, 4.698, 10.834], [3.914, 7.117, 8.778], [10.159, 9.804, 7.616], [5.685, 1.643, 11.52], [6.037, 6.415, 6.793], [4.265, 3.652, 8.759], [0.242, 4.281, 12.777], [5.942, 1.981, 9.953], [1.594, 3.69, 8.925], [3.52, 6.162, 11.459], [0.844, 1.93, 6.459], [7.196, 6.24, 7.952], [6.655, 10.052, 5.601], [10.175, 5.834, 5.472], [1.261, 1.376, 10.982], [10.439, 5.337, 10.227], [2.39, 1.992, 7.022], [0.358, 8.621, 10.487], [2.786, 0.772, 10.851], [7.415, 8.677, 5.995], [8.806, 9.306, 12.046], [9.843, 2.915, 9.986], [3.213, 0.905, 9.319], [9.21, 0.554, 8.128], [8.287, 7.394, 8.37], [10.158, 1.514, 10.661], [6.299, 2.237, 5.737], [8.869, 8.301, 5.351], [1.97, 8.437, 10.495], [10.222, 1.77, 7.658], [8.442, 4.428, 11.697], [6.748, 0.508, 11.973], [6.86, 4.452, 11.849], [7.6, 8.695, 7.637], [9.324, 0.455, 9.734], [2.43, 9.941, 7.262], [9.882, 5.192, 11.791], [6.956, -0.201, 17.456], [5.986, 9.91, 19.858], [5.965, 4.58, 19.868], [5.885, 8.299, 23.442], [7.664, 5.554, 19.252], [2.332, -0.442, 19.772], [2.386, 8.301, 23.444], [2.468, 4.609, 19.747], [8.865, 7.194, 19.389], [10.116, 7.366, 16.596], [0.296, 2.04, 18.742], [4.131, 5.896, 21.439], [3.897, 3.903, 15.035], [1.725, 0.064, 17.228], [4.129, 1.898, 23.015], [9.383, 5.86, 23.4], [0.633, 8.62, 21.63], [2.383, 3.047, 23.453], [6.42, 5.374, 13.046], [5.88, 0.605, 23.386], [4.338, 9.518, 17.856], [2.383, 9.736, 21.91], [0.625, 0.65, 21.43], [5.885, 9.736, 21.913], [4.129, 0.645, 21.43], [9.927, 8.87, 15.257], [9.384, 9.74, 21.916], [9.385, 8.303, 23.448], [9.432, 4.398, 19.795], [4.134, 8.618, 21.624], [7.633, 0.649, 21.434], [4.135, 7.152, 23.02], [4.229, 0.284, 19.357], [0.458, 0.01, 18.95], [0.63, 1.898, 23.02], [0.675, 1.641, 16.349], [5.878, 3.047, 23.443], [2.551, 8.598, 17.315], [7.496, 8.728, 18.918], [0.798, 3.974, 18.869], [7.636, 7.152, 23.021], [4.632, 1.959, 18.529], [5.881, 4.487, 21.919], [2.382, 4.487, 21.926], [4.305, 5.774, 19.197], [0.61, 8.443, 18.291], [0.634, 7.154, 23.025], [9.381, 0.608, 23.391], [1.568, 7.418, 15.957], [8.254, 8.176, 17.091], [3.121, 7.206, 18.615], [9.383, 4.49, 21.927], [7.636, 5.898, 21.438], [8.353, 9.909, 15.883], [9.178, 9.886, 19.715], [6.219, 7.064, 18.868], [7.634, 3.372, 21.633], [7.637, 8.621, 21.628], [4.884, 1.491, 15.79], [2.383, 5.859, 23.396], [7.653, 4.619, 17.526], [2.379, 0.605, 23.381], [0.632, 3.374, 21.638], [5.886, 5.856, 23.391], [5.203, -0.383, 16.119], [3.611, 9.055, 15.522], [4.128, 3.369, 21.628], [7.631, 1.901, 23.02], [9.38, 3.049, 23.452], [4.016, 3.038, 16.811], [2.001, 3.124, 17.084], [0.629, 5.901, 21.442], [9.214, 6.1, 15.41], [9.21, 4.528, 16.464], [10.199, 2.503, 13.696], [4.806, 4.347, 13.504], [10.01, 3.1, 15.549], [1.035, 1.236, 14.46], [4.068, 1.328, 11.715], [1.692, 5.076, 14.917], [7.631, 1.922, 19.006], [8.363, 0.573, 14.149], [6.594, 9.162, 15.062], [6.61, 6.538, 15.584], [4.529, 4.828, 17.512], [1.62, 9.283, 14.012], [0.265, 7.224, 19.828], [0.221, 5.385, 17.598]]}, "run_times": ["melt and quench of 2 cells with the learned potential PET-MAD, 64 runs (160 atoms): 2,010 to 4,848 s each on 4 vCPUs (AMD EPYC, Intel Xeon).", "r²SCAN relaxation, 128 runs (160 atoms): 110 to 1,041 s each on 16 vCPUs (AMD EPYC, Intel Xeon).", "HSE06 single point, 4 runs (160 atoms): 398 to 559 s each on 16 vCPUs (AMD EPYC)."]}